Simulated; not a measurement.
{"formula": "Cu3MnO6", "space_group": "Cmmm", "property": "band gap", "method": {"name": "HSE06, without phonons or spin–orbit coupling", "program": "dft", "known_error": "In our tests on 44 magnetic insulators of 3d metals, HSE06 missed the measured gap, mostly an edge of absorption, by 0.7 eV on average, and was usually too wide."}, "notes": ["Those differ slightly, which adds to the error of any difference between the runs, and can by itself fail a check.", "The least direct gap is taken within one spin.", "HSE06's band edges were sought on its k-mesh, at points where the ground state's bands lie at or near their edges, and where its own levels pointed to a narrower gap. So a place that symmetry doesn't fix is usually taken from those bands, and is only rough.", "HSE06 can hold up moments and open a false gap in a compound that is really a metal, as many with one d electron or a mixed valence are.", "Coordinates of k are in the reciprocal axes of the conventional cell.", "The remaining notes are on the crystal's structure and ground state.", "r²SCAN binds monovalent Cu in oxides too weakly against divalent Cu and the metal, by about 0.1 eV for each Cu atom in our test against measurement. So it makes Cu₂O unstable against CuO and Cu, though the real one is stable.", "A non-collinear magnetic order, of which none was calculated, may be lower.", "r²SCAN+U can choose the wrong magnetic order, or give one to a crystal that really has none."], "caution": "Some of these results are doubtful; see the notes after them.", "structure": {"cell": {"a": 7.014, "b": 9.553, "c": 2.949}, "sites": [["Cu", "2a", 0, 0, 0], ["Cu", "4f", 0.25, 0.25, 0.5], ["Mn", "2b", 0.5, 0, 0], ["O", "4j", 0, 0.3652, 0.5], ["O", "8p", 0.1896, 0.1275, 0]], "relaxed_in": "r²SCAN+U (U = 1.7 eV on Mn)", "starting_structure": "a calculated one from the Alexandria database"}, "values": {"band_gap_eV": 0.73, "gap_type": "indirect", "valence_top_at": "near k = (0.56, 0.14, 0.5)", "conduction_bottom_at": "zone-boundary point k = (0, 1, 0.5)", "least_direct_gap_eV": 1.09, "least_direct_gap_at": "zone-boundary point k = (0, 1, 0.5)", "sizes_of_the_largest_moments_within_atomic_spheres_μB": {"Mn": 3.4, "Cu": 1.08, "O": 0.32}}, "ground_state": {"method": "r²SCAN+U", "program": "dft", "energy_above_hull_meV_per_atom": 80, "band_gap_eV": 0.0, "magnetic_order": "ferrimagnetic", "kind_of_order_is_decided_in_this_method": false}, "notes_on_the_results": {"notes": ["Both edges belong to the majority spin.", "HSE06's run for the gap ends with other moments than the ground state's: the net moment per formula unit goes from 0.48 to 0.00 μB.", "The structure was relaxed as a metal's, since r²SCAN+U leaves it no gap.", "The remaining notes are on the crystal's structure and ground state.", "The crystal comes out as a metal with its U, which suits insulators: a U favours moments, and an order of charges or orbitals that would open a gap can be missed."]}, "run_times": {"this_property": ["HSE06 single point with band energies, 2 runs (10 atoms, 150 k-points, spin-polarised): 29 s (bands at 4 k-points) and 41 s (bands at 9 k-points) on 16 vCPUs (AMD EPYC).", "PBEsol+U single point, 2 runs (10 atoms, 45 k-points, spin-polarised): 6 to 7 s each on 4 vCPUs (AMD EPYC).", "PBEsol+U search for the lowest filling of the orbitals (10 atoms, 45 k-points, spin-polarised, light settings): 7 s on 4 vCPUs (AMD EPYC).", "HSE06 single point with band energies (10 atoms, 150 k-points, bands at 9 k-points, spin-polarised): 4.4 min on 16 vCPUs (AMD EPYC).", "Together these used 91 vCPU-minutes."]}}